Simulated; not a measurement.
{"material": "amorphous Zr₅₁Ca₂₈Ti₁₆P₅", "nominal_atomic_percent": {"Ca": 28.0, "P": 5.0, "Ti": 16.0, "Zr": 51.0}, "how_its_cells_were_made": "The learned potential PET-MAD-S 1.6 cooled 6 melts of about 100 atoms (starting temperature 1900 to 2400 K) at 21 to 27 K/ps, with its pressure corrected to DFT's, to 45% of their starting temperature, and then to 300 K in a few ps. VASP, in r²SCAN at one k-point, without spin, then relaxed each glass's atoms and volume at 0 K. So fast a quench leaves more disorder than a real glass has, and the composition may really crystallise or unmix.", "caution": "Some of these results are doubtful; see the notes after them.", "cell": "Number 2 of 6. One cell's values scatter about the glass's.", "atoms_in_the_cell": {"Ca": 28, "P": 6, "Ti": 16, "Zr": 51}, "structure": {"method": "A learned potential's quench, relaxed in r²SCAN by VASP.", "cubic_cell_side_angstrom": 13.839, "positions_angstrom": {"Ca": [[4.07, 1.38, 3.35], [13.72, 9.83, 7.15], [8.0, 7.49, 12.62], [2.77, 8.19, 5.87], [2.48, 1.07, 11.19], [5.04, 3.52, 9.06], [12.82, 12.92, 9.33], [3.65, 8.96, 8.97], [4.71, 0.83, 6.81], [13.17, 5.19, 6.51], [11.25, 4.65, 3.19], [5.72, 11.5, 7.2], [0.54, 2.68, 3.94], [13.14, 12.79, 3.8], [2.19, 5.81, 8.95], [3.61, 4.48, 5.53], [11.75, 1.64, 6.65], [2.41, 12.14, 8.93], [11.87, 0.73, 12.28], [1.38, 0.79, 0.96], [3.12, 4.25, 12.23], [11.1, 12.1, 6.31], [13.21, 3.8, 10.32], [1.38, 1.91, 7.64], [2.47, 12.06, 5.12], [13.76, 3.83, 0.1], [11.93, 8.19, 4.64], [11.18, 1.58, 1.75]], "P": [[4.79, 6.42, 7.64], [5.18, 8.56, 12.18], [8.9, 9.6, 0.46], [10.41, 12.39, 10.95], [3.33, 9.97, 3.42], [12.35, 9.13, 1.78]], "Ti": [[8.36, 13.68, 6.73], [8.66, 8.33, 9.58], [9.27, 1.38, 4.81], [12.34, 11.24, 12.06], [8.06, 13.07, 11.62], [0.52, 9.38, 13.62], [10.33, 10.33, 2.56], [6.95, 13.65, 4.23], [9.12, 10.35, 11.69], [8.27, 5.53, 10.0], [5.75, 6.8, 5.13], [2.06, 7.16, 0.84], [7.86, 2.78, 10.33], [8.08, 2.49, 7.73], [9.57, 9.47, 7.2], [9.8, 3.87, 11.62]], "Zr": [[3.32, 10.46, 12.05], [9.58, 4.08, 5.96], [8.86, 11.66, 8.86], [10.98, 5.71, 13.58], [5.24, 2.29, 0.52], [5.66, 4.55, 2.37], [9.56, 13.06, 3.07], [8.34, 4.92, 0.94], [4.97, 6.44, 0.04], [5.9, 1.24, 11.93], [0.51, 9.48, 10.67], [6.94, 0.16, 9.08], [13.01, 7.25, 9.01], [9.78, 12.14, 0.1], [7.02, 13.54, 0.73], [10.35, 4.12, 8.75], [10.12, 6.83, 7.47], [10.8, 6.55, 10.68], [0.95, 12.09, 12.47], [3.9, 7.29, 3.01], [0.94, 9.04, 2.87], [6.54, 10.72, 13.3], [13.48, 6.93, 12.09], [12.75, 11.62, 0.93], [6.78, 2.85, 5.3], [2.66, 7.51, 11.93], [8.44, 1.96, 13.35], [2.89, 4.49, 1.73], [7.91, 5.29, 3.82], [13.18, 6.73, 1.31], [7.24, 5.32, 7.23], [9.96, 7.49, 1.9], [2.05, 11.45, 1.45], [8.48, 8.05, 4.89], [4.09, 12.97, 13.6], [4.23, 9.3, 0.93], [5.63, 6.73, 10.22], [7.83, 2.28, 2.58], [4.85, 12.04, 2.53], [11.29, 8.92, 13.19], [5.68, 9.52, 4.49], [7.59, 11.04, 2.35], [6.55, 9.99, 10.34], [6.74, 8.36, 7.45], [6.94, 7.87, 2.16], [11.27, 9.67, 9.81], [5.17, 12.51, 10.89], [8.31, 11.17, 5.14], [9.76, 0.83, 9.43], [1.22, 6.09, 3.54], [6.66, 4.29, 12.34]]}}, "density": {"method": "The volume that VASP's r²SCAN gave after the learned potential's quench.", "known_error": "Against 31 measured amorphous metals it was 3% high on average, and its root-mean-square error in a change was 9%.", "g_per_cm3": 4.21}, "resistivity": {"method": "Calculated by the Kubo–Greenwood formula, in r²SCAN without spin, by our plane-wave PAW DFT code, at 500 eV on a shifted 3×3×3 mesh. The formula's delta function is broadened to a half-width of 0.1 eV at 1/e of its height. The conductivity is averaged over the axes. The structure is VASP's relaxed one, with no thermal motion, so the temperature enters only by the Fermi function. Spin–orbit coupling, localisation beyond the cell, and a real sample's impurities, voids and surfaces are left out.", "known_error": "It narrowly missed our bar on 93 measured amorphous metals with under 40% of Mn, Fe and Co. It was about 10% low on average, and the root-mean-square error of the logarithm was 26% (32% among films), against 53% for one constant. By a split made afterwards, the 71 that are based on transition metals give 21% against 28%, with 83% of clearly different pairs in the right order, where our bar is 85%. All ten that measure over 300 µΩ cm came out at 0.4 to 0.7 of that. Only one of the 93 held nitrogen, and none was a boride or phosphide of an early transition metal.", "at_300_k_microohm_cm": 206.0, "at_other_broadenings_microohm_cm": {"0.05 eV": 205.0, "0.2 eV": 203.0, "0.4 eV": 197.0}, "notes_on_the_results": {"cautions": ["The ten checked alloys that were calculated at over 200 µΩ cm came out at 0.5 to 1.4 of their measured values, and mostly too low."]}}, "density_of_states": {"method": "Our sums over the same levels, in r²SCAN without spin, by our plane-wave PAW DFT code, each broadened by exp(−x²/s²) with s = 0.15 eV, and counting both spins.", "known_error": "It wasn't checked against measurements. A measured Sommerfeld coefficient is larger than the bare one, by the electrons' coupling to vibrations and spins.", "at_the_fermi_level_per_ev_and_atom": 1.1}, "notes_on_the_results": {"caution": ["Some or all of this alloy's cells have partly unmixed, into domains about as wide as a cell. So the values can depend on the cell's size, and needn't be a uniform glass's."]}, "run_times": ["r²SCAN ground state and Kubo–Greenwood sums in our DFT code (101 atoms): 529 s on 16 vCPUs (AMD EPYC)."]}